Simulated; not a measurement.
{"formula": "HfZrSe4", "space_group": "C2/m", "property": "electric field gradients and quadrupole couplings", "method": {"name": "r²SCAN+rVV10", "program": "dft", "known_error": "In our tests on 74 crystals, 83 quadrupole couplings of various elements lay typically 10% from the measured ones, and within 25% four times in five, though small ones can be far off."}, "notes": ["The gradients are for atoms at rest. Vzz is the tensor's principal value of largest size. A coupling is the size of eQVzz/h, for the isotope's tabulated quadrupole moment Q (Stone, IAEA, INDC(NDS)-0833, 2021). A site's number counts its element's sites in the structure's order.", "Spin–orbit coupling is left out, which can move the gradients at and beside Hf. In our tests it moved some heavy elements' by next to nothing, and Bi's in Bi₂Se₃ by over half.", "The remaining notes are on the crystal's structure and ground state.", "With spin–orbit coupling a gap in r²SCAN+rVV10 is usually too narrow, so it needn't be nearer the real one than the gap without."], "caution": "Some of these results are doubtful; see the notes after them.", "values": {"sites": {"Hf": {"Vzz_1e21_V_per_m2": -5.26, "asymmetry": 0.1, "Vzz_axis": "at 49° to its shortest bond (to Se)", "isotope": "177Hf", "quadrupole_coupling_size_MHz": 429, "highest_NQR_line_MHz": 91.8}, "Zr": {"Vzz_1e21_V_per_m2": -1.99, "asymmetry": 0.08, "isotope": "91Zr", "quadrupole_coupling_size_MHz": 8.48, "highest_NQR_line_MHz": 2.54}, "Se1": {"Vzz_1e21_V_per_m2": 0.6, "asymmetry": 0.04}, "Se2": {"Vzz_1e21_V_per_m2": 0.81, "asymmetry": 0.88}}}, "structure": {"cell": {"a": 12.894, "b": 3.772, "c": 6.534, "beta": 99.74}, "sites": [["Hf", "2a", 0, 0, 0], ["Zr", "2d", 0, 0.5, 0.5], ["Se", "4i", 0.1232, 0, 0.3718], ["Se", "4i", 0.3773, 0, 0.1231]], "relaxed_in": "r²SCAN+rVV10", "starting_structure": "a calculated one from the Alexandria database"}, "ground_state": {"method": "r²SCAN+rVV10", "program": "dft", "energy_above_hull_meV_per_atom": 10, "magnetic_order": "none"}, "notes_on_the_results": {"notes": ["Where the asymmetry is near 1, Vzz's sign and axis say little.", "The remaining notes are on the crystal's structure and ground state.", "Another structure of this formula, one built by analogy in space group P2/m, lies 9 meV per atom below the crystal.", "At its size, the gap in r²SCAN+rVV10 is typically 20 to 40% too narrow, by our tests, and can be under half the real one."]}, "run_times": {"this_property": ["r²SCAN+rVV10 single point with electric field gradients (6 atoms, 240 k-points): 17 s on 4 vCPUs (AMD EPYC)."]}}